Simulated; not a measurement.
{"formula": "AgAuZn2", "space_group": "Fm-3m", "property": "optical response and colour of a metal", "method": {"name": "r²SCAN", "program": "dft", "known_error": "In our tests on 21 metals, its reflectance near 633 nm missed the measured one by 4 percentage points in the median, but by 19 to 28 in copper, TiN and AuAl₂, and in an earlier test by 38 in VN."}, "notes": ["The spectrum is that of independent particles, without local fields or spin–orbit coupling. The free electrons' damping isn't calculated, but taken as 0.1 eV. The transitions between bands are smeared by 0.1 eV, and their lifetimes, which would smooth peaks and dips, are left out.", "A reflectance is a flat surface's at normal incidence, and the colour is that of its mirror reflection in daylight. They and ε are means over polarisations. The film is free-standing and has that mean ε, and the sunlight is AM1.5G. The sphere is far smaller than the wavelength, and a value for a range is a mean over photon energy. The dip is the lowest clear local minimum from 390 to 750 nm, and its place is only rough.", "r²SCAN puts the filled d bands of Ag and Au too high, so any transitions from them begin too low, in a true metal by some tenths of an eV.", "The lowest plasmon is taken as the first energy at which ε₁ rises through zero with an ε₂ under 2, or under 5 if that zero is sharp. The strongest peak of energy loss can lie far higher. Over 8 eV ε₁ often grazes zero, so the plasmon can be many eV wide, and another zero could have counted. Its energy hasn't been tested against measurement."], "caution": "The crystal's structure or ground state is in some doubt; see the notes after the results.", "values": {"unscreened_plasma_energy_of_free_electrons_eV": 9.3, "lowest_plasmon_eV": 11.38, "interband_onset_eV": null, "reflectance_percent": {"450 nm": 56, "550 nm": 50, "633 nm": 93, "650 nm": 94}, "permittivity_at_633_nm": {"ε1": -14, "ε2": 2.0}, "dip_in_reflectance": {"wavelength_nm": 530, "reflectance_percent": 47}, "interband_ε2": {"0.5 eV": 66, "0.75 eV": 16, "1 eV": 5.9, "1.25 eV": 3.0, "1.5 eV": 1.7, "2 eV": 0.86, "3 eV": 11, "5 eV": 3.3}, "plasmonic_quality_−ε1/ε2_at_633_nm": 7.1, "colour_CIELAB": {"L*": 84, "a*": 24, "b*": 8, "C*": 25}, "sunlight_absorbed_by_an_opaque_piece_percent": 17, "daylight_through_a_10_nm_film_percent": 52, "absorption_of_a_small_sphere_in_water_um2_per_um3": {"400 to 700 nm": 23, "700 to 1350 nm": 0.58}, "mean_interband_ε2_from_800_to_2500_nm": 13}, "structure": {"cell": {"a": 6.283}, "sites": [["Ag", "4a", 0, 0, 0], ["Au", "4b", 0.5, 0.5, 0.5], ["Zn", "8c", 0.25, 0.25, 0.25]], "relaxed_in": "r²SCAN", "starting_structure": "a calculated one from the Open Quantum Materials Database"}, "ground_state": {"method": "r²SCAN", "program": "dft", "energy_above_hull_meV_per_atom": 0, "magnetic_order": "none"}, "notes_on_the_results": {"notes": ["The mean ε₁ first rises through zero at 6.74 eV, but with an ε₂ of 2.5 that is too damped to count as a plasmon. With such a loss a zero counts only if its width is under a fifth of its energy, and this one's width is 3.28 eV. The lowest zero that is sharp, or has little loss, is the plasmon at 11.38 eV.", "Up to 8 eV, the mean ε₂ of the transitions between bands has local peaks of 74 at 0.4 eV and 11 at 2.7 eV. It is already over 1 at 0.3 eV, the lowest energy that is looked at, so no onset is given. But it falls under 1 higher up. Counting only energies below 5 eV, it stays there longest from 1.82 eV, and that stretch ends at 2.05 eV. A clear window, in which it stays under 1 just above the plasmon, is looked for only where the plasmon lies under 5 eV.", "Between 0.5 and 5 eV, a small sphere of it in water absorbs with its most prominent peak at 2.19 eV, where its cross-section for each volume is 51 μm² per μm³ and ε is −5.0 + 4.1i. By 5 eV that cross-section has risen further, to 147. The sphere's plasmon needs ε₁ near −3.5 and a small ε₂.", "The remaining notes are on the crystal's structure and ground state.", "The crystal's relaxation began in space group Pmmn with 8 atoms in the primitive cell, and ended within 0.03 Å of the higher symmetry of space group Fm-3m.", "Learned potentials relaxed some other structures of this formula and put them higher, and DFT didn't calculate them, so one may still be lower."]}, "run_times": {"this_property": ["r²SCAN single point with independent-particle optics (4 atoms, 1,024 k-points, 52 bands, k·p interpolation between the k-points): 19 s on 4 vCPUs (AMD EPYC)."]}}